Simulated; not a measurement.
{"formula": "TaPt9Al2", "space_group": "P4/mmm", "property": "relaxed structure and formation energy", "method": {"name": "r²SCAN", "program": "our DFT code", "known_error": "On alloys and other crystals with few anions or none in our tests, it missed measured formation enthalpies by 0.05 eV per atom and volumes by 1.5% on average. Its competing phases and elements may have used any of our builds. Put on one zero, their energies agreed within 0.13 meV per atom in nine of ten, but about one magnetic run in fifty ended in another state."}, "notes": ["A learned potential took the relaxation's first steps, and DFT finished it. No distortion of lower symmetry was looked for, except any that an order of spins or orbitals brings, so the crystal may be unstable against one.", "The values with spin–orbit coupling rest on a further run, with no atom moved. All the others leave it out. In our tests on six compounds, our DFT code and VASP differed by 0.01 eV per atom on average in the coupling's effect on the formation energy.", "The hull is built from a list of measured and predicted phases of these elements, in the same method. Most of those were relaxed by a learned potential and then loosely by DFT, which in a few left the potential's cell as it was.", "In our tests the cohesive energies of 22 transition metals missed by 0.4 eV per atom on average, and a compound carries its elements' errors in proportion.", "The states at the Fermi level are averaged over about 0.1 eV.", "A label such as Pt1 counts that element's sites, in the structure's order.", "The formation energy is relative to bcc Ta, fcc Pt and fcc Al.", "Our list of phases has no other structure of this formula, so none was compared."], "values": {"formation_energy_eV_per_atom": -0.763, "energy_above_hull_meV_per_atom": 0, "cohesive_energy_eV_per_atom": 6.28, "band_gap_eV": 0.0, "states_at_fermi_level_per_eV_per_atom": 0.39, "unenhanced_sommerfeld_coefficient_mJ_per_K2_per_mol_of_atoms": 0.92, "density_g_per_cm3": 18.3, "volume_Å3_per_atom": 15.05, "magnetic_order": "none", "formation_energy_with_spin_orbit_eV_per_atom": -0.737, "band_gap_with_spin_orbit_eV": 0.0, "states_at_fermi_level_with_spin_orbit_per_eV_per_atom": 0.39, "dimensions_of_bonding": 3, "is_polar": false, "nearest_neighbours_Å": {"Pt–Al": 2.7, "Pt–Pt": 2.77, "Ta–Pt": 2.77}, "neighbours": {"Ta": "12 Pt (8 at 2.77 and 4 at 2.78 Å) [cuboctahedron]", "Pt1": "8 Pt at 2.77 Å and 4 Ta at 2.78 Å [cuboctahedron]", "Pt2": "4 Al at 2.70 Å and 8 Pt (4 at 2.77 and 4 at 2.78 Å) [cuboctahedron]", "Pt3": "8 Pt at 2.77 Å and 4 Al at 2.78 Å [cuboctahedron]", "Pt4": "2 Ta at 2.77 Å, 8 Pt (4 at 2.77 and 4 at 2.78 Å) and 2 Al at 2.85 Å [cuboctahedron]", "Al": "12 Pt (4 at 2.70, 4 at 2.78 and 4 at 2.85 Å) [cuboctahedron]"}, "shortest_distances_of_other_pairs_Å": {"Al–Al": 3.7, "Ta–Ta": 3.93}, "lowest_mixture_of_other_formulas": [{"formula": "TaPt12Al3", "space_group": "P4/mmm", "share_of_atoms": 0.667, "formation_energy_eV_per_atom": -0.754, "structure_is_from": "Alexandria"}, {"formula": "TaPt6Al", "space_group": "P4/mmm", "share_of_atoms": 0.333, "formation_energy_eV_per_atom": -0.763, "structure_is_from": "Alexandria"}], "energy_above_that_mixture_meV_per_atom": -5}, "structure": {"cell": {"a": 3.927, "c": 11.713}, "sites": [["Ta", "1a", 0, 0, 0], ["Pt", "1c", 0.5, 0.5, 0], ["Pt", "2e", 0, 0.5, 0.5], ["Pt", "2h", 0.5, 0.5, 0.3335], ["Pt", "4i", 0, 0.5, 0.1663], ["Al", "2g", 0, 0, 0.3422]], "relaxed_in": "r²SCAN", "before_relaxation": {"source": "a calculated one from the Alexandria database", "space_group": "P4/mmm", "cell": {"a": 3.954, "c": 11.818}, "sites": [["Ta", "1a", 0, 0, 0], ["Pt", "1c", 0.5, 0.5, 0], ["Pt", "2e", 0, 0.5, 0.5], ["Pt", "2h", 0.5, 0.5, 0.3337], ["Pt", "4i", 0, 0.5, 0.1664], ["Al", "2g", 0, 0, 0.3423]]}}, "notes_on_the_results": {"notes": ["The relaxed crystal is itself among the listed phases, one built by analogy with a form of TaNi₉Al₂.", "No lower state came from starting with parallel spins."]}, "run_times": {"relaxation_and_ground_state": ["The learned potential PET-MAD, first guess at the structure, which DFT may not use (12 atoms): 13 s on 4 vCPUs (AMD EPYC).", "Our DFT code, r²SCAN single point, 5 runs (12 atoms): from 9 s (50 k-points, spin-polarised) to 21 s (486 k-points) on 4 vCPUs (AMD EPYC), summing to 77 s.", "Our DFT code, r²SCAN relaxation (12 atoms, 196 k-points, 5 steps): 9 s on 16 vCPUs (AMD EPYC).", "Our DFT code, r²SCAN single point with band energies (12 atoms, 256 k-points, bands at 126 k-points): 14 s on 16 vCPUs (AMD EPYC).", "Our DFT code, r²SCAN single point with density of states (12 atoms, 128 k-points, 1,024-point k-mesh for the density of states): 12 s on 16 vCPUs (AMD EPYC).", "Our DFT code, r²SCAN+SOC single point with density of states (12 atoms, 128 k-points, 1,024-point k-mesh for the density of states): 26 s on 16 vCPUs (AMD EPYC).", "Together these used 22 vCPU-minutes."]}}